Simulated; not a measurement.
{"formula": "NbRuRhGa", "space_group": "F-43m", "property": "optical response and colour of a metal", "method": {"name": "r²SCAN", "program": "dft", "known_error": "In our tests on 21 metals, its reflectance near 633 nm missed the measured one by 4 percentage points in the median, but by 19 to 28 in copper, TiN and AuAl₂, and in an earlier test by 38 in VN."}, "notes": ["The spectrum is that of independent particles, without local fields or spin–orbit coupling. The free electrons' damping isn't calculated, but taken as 0.1 eV. The transitions between bands are smeared by 0.1 eV, and their lifetimes, which would smooth peaks and dips, are left out.", "A reflectance is a flat surface's at normal incidence, and the colour is that of its mirror reflection in daylight. They and ε are means over polarisations. The film is free-standing and has that mean ε, and the sunlight is AM1.5G. The sphere is far smaller than the wavelength, and a value for a range is a mean over photon energy.", "These are the figures of the magnetic order that is given, and can change much with that order. The plasma energy and colour can be far off if the moments are false.", "The lowest plasmon is taken as the first energy at which ε₁ rises through zero with an ε₂ under 2, or under 5 if that zero is sharp. The strongest peak of energy loss can lie far higher. Over 8 eV ε₁ often grazes zero, so the plasmon can be many eV wide, and another zero could have counted. Its energy hasn't been tested against measurement."], "caution": "The crystal's structure or ground state is in some doubt; see the notes after the results.", "values": {"unscreened_plasma_energy_of_free_electrons_eV": 2.92, "lowest_plasmon_eV": 15.54, "interband_onset_eV": null, "reflectance_percent": {"450 nm": 57, "550 nm": 51, "633 nm": 51, "650 nm": 50}, "permittivity_at_633_nm": {"ε1": 23, "ε2": 21}, "interband_ε2": {"0.5 eV": 40, "0.75 eV": 26, "1 eV": 16, "1.25 eV": 11, "1.5 eV": 13, "2 eV": 21, "3 eV": 41, "5 eV": 13}, "colour_CIELAB": {"L*": 77, "a*": 2, "b*": -5, "C*": 5}, "sunlight_absorbed_by_an_opaque_piece_percent": 49, "daylight_through_a_10_nm_film_percent": 17, "absorption_of_a_small_sphere_in_water_um2_per_um3": {"400 to 700 nm": 5.3, "700 to 1350 nm": 3.4}, "mean_interband_ε2_from_800_to_2500_nm": 19}, "structure": {"cell": {"a": 6.186}, "sites": [["Nb", "4a", 0, 0, 0], ["Ru", "4c", 0.25, 0.25, 0.25], ["Rh", "4d", 0.75, 0.75, 0.75], ["Ga", "4b", 0.5, 0.5, 0.5]], "relaxed_in": "r²SCAN", "starting_structure": "a calculated one from the Alexandria database"}, "ground_state": {"method": "r²SCAN", "program": "dft", "energy_above_hull_meV_per_atom": 102, "magnetic_order": "ferromagnetic", "kind_of_order_is_decided_in_this_method": false}, "notes_on_the_results": {"notes": ["The mean ε₁ first rises through zero at 0.69 eV, but with an ε₂ of 31 that is too damped to count as a plasmon. The lowest zero that is sharp, or has little loss, is the plasmon at 15.54 eV.", "Up to 8 eV, the mean ε₂ of the transitions between bands has a local peak of 41 at 3.0 eV. It is already over 1 at 0.3 eV, the lowest energy that is looked at, so no onset is given. A clear window, in which it stays under 1 just above the plasmon, is looked for only where the plasmon lies under 5 eV.", "Between 0.5 and 5 eV, a small sphere of it in water absorbs with its most prominent peak at 1.03 eV, where its cross-section for each volume is 4.8 μm² per μm³ and ε is 7.2 + 16i. By 5 eV that cross-section has risen further, to 39. The sphere's plasmon needs ε₁ near −3.5 and a small ε₂.", "The remaining notes are on the crystal's structure and ground state.", "The magnetic order is undecided, since the lowest states are too close to rank with confidence. DFT often gives a metal weak moments that the real one lacks, so this one's may not be real.", "The ground state leaves out spin–orbit coupling, which is strong on Rh, and can change or remove the moments, and with them the order and any gap."]}, "run_times": {"this_property": ["r²SCAN single point with independent-particle optics (4 atoms, 16×16×16 k-mesh, 66 bands, k·p interpolation between the k-points, spin-polarised): 3.4 min on 4 vCPUs (Intel Xeon)."]}}